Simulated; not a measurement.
{"formula": "MgZr2Pt2", "space_group": "P4/mbm", "property": "plasma frequency and Fermi velocity", "method": {"name": "r²SCAN", "program": "The DFT code and BoltzTraP2 26.3.1", "known_error": "In our tests on 28 metals, its plasma frequencies missed the measured ones by 13% in the median and were mostly too high, most of all in the magnets Fe and FeSn, at 1.7 and 2.6 times the measured."}, "notes": ["BoltzTraP2 interpolated the bands from 686 irreducible k-points. The sums over the Fermi surface are at 300 K, without spin–orbit coupling. The plasma frequency is Drude's, unscreened. All electrons are taken to have one mean free path λ, which isn't calculated. Correlations that make electrons heavier are left out."], "values": {"plasma_frequency_eV": 3.79, "rms_fermi_velocity_1e5_m_per_s": 4.24, "resistivity_times_mean_free_path_1e-16_ohm_m2": 15.3, "lowest_plasma_frequency_eV": 3.17, "highest_plasma_frequency_eV": 4.79, "resistivity_times_mean_free_path_along_best_axis_1e-16_ohm_m2": 10.1, "resistivity_times_mean_free_path_along_worst_axis_1e-16_ohm_m2": 20.8}, "structure": {"cell": {"a": 7.591, "c": 3.371}, "sites": [["Mg", "2a", 0, 0, 0], ["Zr", "4h", 0.1674, 0.6674, 0.5], ["Pt", "4g", 0.3673, 0.8673, 0]], "relaxed_in": "r²SCAN", "starting_structure": "a calculated one from the Alexandria database"}, "ground_state": {"method": "r²SCAN", "program": "dft", "energy_above_hull_meV_per_atom": 22, "magnetic_order": "none"}, "notes_on_the_results": {"notes": ["The plasma frequency is 3.17 eV in the ab plane and 4.79 along c, with a root mean square of 3.79. On their own k-mesh, these sums have 0.59 states per eV and atom at the Fermi level.", "The resistivity times λ is 20.8 × 10⁻¹⁶ Ω m² in the ab plane and 10.1 along c, with a harmonic mean of 15.3."]}, "run_times": {"this_property": ["r²SCAN single point with band energies (10 atoms, 216 k-points, bands at 54 k-points): 17 s on 4 vCPUs (AMD EPYC).", "r²SCAN single point with band energies, 6 runs (10 atoms, 216 k-points): from 8 s (bands at 120 k-points) to 20 s (bands at 320 k-points) on 16 vCPUs (AMD EPYC), summing to 96 s.", "BoltzTraP2, band interpolation and Boltzmann transport, 4 runs (10 atoms): from 3 s (7 bands, 54 irreducible k-points) to 5 s (9 bands, 686 irreducible k-points) on 4 vCPUs (AMD EPYC), summing to 17 s.", "Together these used 28 vCPU-minutes."]}}